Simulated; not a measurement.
{"film": "amorphous WO₃", "guest": "Na", "charge": "+1", "method": "Plane-wave PAW DFT in our DFT code, at Γ, in fixed periodic cells with one added atom of the guest. Many starts were proposed by a learned potential, and r²SCAN found every structure here, with a cutoff of 330 eV, coarse grids and a held total spin. Energies are single points at those structures, with a free spin and the program's search for lower electronic states, in r²SCAN, r²SCAN+rVV10 and PBEsol at 570 eV, and in HSE06 and DD-PBE0 at 510 eV. (The cutoffs are smooth, and the program's warnings quote their upper ends, 10% higher.) Another method may prefer another site, spin or path than r²SCAN's. DD-PBE0 is PBE0 with 1/ε∞ of exact exchange, here 0.29. A full shell with a wide gap was tested for a magnetic state only in r²SCAN. There is no spin–orbit coupling, and no thermal or zero-point term. A cell's highest filled and lowest empty Kohn–Sham levels are given where they lie at the guest, shifted for its images, which can put them outside the gap.", "cells": "The film is modelled by 6 periodic cells, with no surface, which were chosen from 7 for a low energy and a wide gap. First the learned potential PET-MAD-S 1.6 quenched them from the melt at a median rate of about 70 K/ps, with springs to keep hot anions from pairing. r²SCAN, in an earlier build of our DFT code, then aged each by keeping whichever of over 100 local disturbances lowered it, and r²SCAN+rVV10 relaxed it to zero stress. The cells that are wide enough to use are open ones, with large voids and many terminal O. This record uses 2 of them.", "check_against_measurements": "This film and charge haven't been checked. In the method's main check, which it missed, singly charged ions' barriers in SiO₂ and As₂Se₃ were about a quarter too low. Six looser comparisons were from 56% too low to 31% too high, and four disputed or doubtful measurements were missed by factors of 2 to 9.", "known_errors": "Cells' barriers scatter by a median 21% of their mean. A missed chain leaves a barrier too high, and a missed site too low. Searched twice as hard from another seed, 11 barriers under 2.8 eV moved by a mean of 7% (37% at worst). Higher ones are usually too high: 11 moved by a mean of 12% (39% at worst), mostly downwards. The RPA, at r²SCAN's structures, differed from 113 full shells' barriers by a mean of 4%, and VASP's r²SCAN from 14 barriers by 1%. In cells four times as large, 9 barriers at charge +1 moved by a mean of 1.4%, and 3 other saddles weren't found again. Real films have rarer and deeper traps, and other defects, than a few small cells do.", "film_alone": {"atoms_in_a_cell": {"O": 81, "W": 27}, "density_g_per_cm3": 5.0, "gap_at_Γ_eV": {"r²SCAN": 2.71, "r²SCAN+rVV10": 2.71, "PBEsol": 2.35, "HSE06": 3.7, "DD-PBE0": 4.81}}, "definitions": "A cell's barrier is the highest top on the lowest chain of hops found that takes the guest from its lowest site to a site at least 10 Å away, and counts from the lowest site. The search, in r²SCAN, pulled the guest from the low sites in many directions, ran elastic bands between some of them, converged the saddles that mattered, and relaxed to both sides of each. The other methods were run only at the first site and r²SCAN's one or two highest tops, so they can miss their own highest. It's that atom's own barrier, with no field and no other defect. The charge is the whole cell's, and the barrier has no correction for its images. The film's strain energy is that of its atoms as they stand, with the guest taken away, over the untouched film. Its lasting change compares the last site with the first, each emptied and relaxed. Two of the film's atoms count as bonded up to 0.33 Å over their covalent radii's sum, unless both are Si, Ge, B or P and they share two or more N, O or C neighbours. A bond is listed as broken or made only if their distance also changes by over 0.5 Å, and a metal's contacts with metals, Si or Ge aren't listed.", "this_charge's_mean_energy_over_the_stablest_at_mid-gap_eV": {"r²SCAN": 0.0, "HSE06": 0.0}, "mean_barrier_eV": {"r²SCAN": 0.72, "r²SCAN+rVV10": 0.73, "PBEsol": 0.68, "HSE06": 0.7, "DD-PBE0": 0.69}, "methods_spread_percent_of_r²SCAN's": 7, "methods_agree_on_the_cells'_order": true, "rates": {"about": "log₁₀ of the rate a second of such a move, from each method's mean barrier, with an assumed prefactor of 10¹³ a second, no field, and the film and the charge unchanged. An error of 0.2 eV is 1.5 powers of ten at 400 °C.", "100 °C": {"r²SCAN": 3.3, "r²SCAN+rVV10": 3.1, "PBEsol": 3.8, "HSE06": 3.5, "DD-PBE0": 3.7, "r²SCAN's_slowest_and_fastest_cells": [2.1, 4.4]}, "400 °C": {"r²SCAN": 7.6, "r²SCAN+rVV10": 7.5, "PBEsol": 7.9, "HSE06": 7.8, "DD-PBE0": 7.8, "r²SCAN's_slowest_and_fastest_cells": [7.0, 8.2]}}, "by_cell": {"cell 1": {"search": "203 pulls and 9 bands met 44 sites and 13 converged saddles, in 6,565 force calls, of which the last 3,757 gained little or nothing.", "barrier_eV": {"r²SCAN": 0.8, "r²SCAN+rVV10": 0.82, "PBEsol": 0.76, "HSE06": 0.76, "DD-PBE0": 0.76, "RPA on r²SCAN's orbitals, at Γ only, with a screening cutoff of 400 eV": 0.77}, "r²SCAN": {"lowest_site": {"film's_bonds_changed": "none", "neighbours_Å": "O 2.33, O 2.35, O 2.35, O 2.36", "guest's_Bader_charge_e": 0.93, "cell's_moment_μB": 0, "film's_strain_energy_eV": 0.23, "atoms_within_3.6_Å_of_the_guest_xyz": "O -0.03 1.73 1.56; O -1.70 -0.77 1.42; O 0.42 -2.12 -0.93; O -1.19 1.63 -1.24"}, "highest_top": {"distance_from_the_lowest_site_Å": 7.7, "film's_bonds_changed_since_then": "none", "neighbours_Å": "O 2.23, O 2.28", "guest's_Bader_charge_e": 0.95, "cell's_moment_μB": 0, "film's_strain_energy_eV": 0.21, "atoms_within_3.6_Å_of_the_guest_xyz": "O -1.08 1.50 -1.25; O 0.93 0.94 1.85; O 2.66 1.66 -0.14; W 2.50 1.62 1.75"}, "hops": [{"top_eV": 0.63, "neighbours_at_the_top_Å": "O 2.20, O 2.26, O 2.31", "next_site_eV": 0.52, "neighbours_there_Å": "O 2.29, O 2.30, O 2.37, O 2.37, O 2.89", "guest_moves_Å": 3.0, "film's_largest_move_Å": 0.2}, {"top_eV": 0.79, "neighbours_at_the_top_Å": "O 2.20, O 2.24, O 2.88", "next_site_eV": 0.53, "neighbours_there_Å": "O 2.26, O 2.30, O 2.40", "guest_moves_Å": 3.2, "film's_largest_move_Å": 0.3}, {"top_eV": 0.8, "neighbours_at_the_top_Å": "O 2.23, O 2.28", "next_site_eV": 0.2, "neighbours_there_Å": "O 2.26, O 2.34, O 2.40, O 2.55", "guest_moves_Å": 5.8, "film's_largest_move_Å": 0.6, "lesser_sites_passed": 1}, {"top_eV": 0.43, "neighbours_at_the_top_Å": "O 2.23, O 2.40", "next_site_eV": 0.0, "neighbours_there_Å": "O 2.33, O 2.35, O 2.35, O 2.36", "guest_moves_Å": 3.9, "film's_largest_move_Å": 0.6}], "film's_bonds_changed_at_the_end": "none", "lasting_change_in_the_film_eV": 0.0}}, "cell 2": {"search": "173 pulls and 5 bands met 48 sites and 20 converged saddles, in 6,011 force calls, of which the last 3,777 gained little or nothing.", "barrier_eV": {"r²SCAN": 0.63, "r²SCAN+rVV10": 0.63, "PBEsol": 0.6, "HSE06": 0.63, "DD-PBE0": 0.63}, "r²SCAN": {"lowest_site": {"film's_bonds_changed": "none", "neighbours_Å": "O 2.31, O 2.33, O 2.40", "guest's_Bader_charge_e": 0.94, "cell's_moment_μB": 0, "film's_strain_energy_eV": 0.22, "atoms_within_3.6_Å_of_the_guest_xyz": "O 0.62 -1.77 1.36; O 0.96 1.91 0.94; O 1.46 0.23 -1.90; O -1.96 -2.67 0.91"}, "highest_top": {"distance_from_the_lowest_site_Å": 9.1, "film's_bonds_changed_since_then": "none", "neighbours_Å": "O 2.28, O 2.32", "guest's_Bader_charge_e": 0.95, "cell's_moment_μB": 0, "film's_strain_energy_eV": 0.19, "atoms_within_3.6_Å_of_the_guest_xyz": "O 0.61 -0.96 -1.97; O -1.83 0.12 -1.41; O -0.40 -3.13 0.55"}, "hops": [{"top_eV": 0.33, "neighbours_at_the_top_Å": "O 2.28, O 2.53", "next_site_eV": 0.19, "neighbours_there_Å": "O 2.28, O 2.37, O 2.48", "guest_moves_Å": 3.1, "film's_largest_move_Å": 0.6}, {"top_eV": 0.44, "neighbours_at_the_top_Å": "O 2.25, O 2.33", "next_site_eV": 0.3, "neighbours_there_Å": "O 2.30, O 2.31, O 2.36", "guest_moves_Å": 5.0, "film's_largest_move_Å": 2.7, "lesser_sites_passed": 3}, {"top_eV": 0.56, "neighbours_at_the_top_Å": "O 2.32, O 2.42, O 2.87", "next_site_eV": 0.45, "neighbours_there_Å": "O 2.34, O 2.38, O 2.41, O 2.84, O 2.89", "guest_moves_Å": 3.2, "film's_largest_move_Å": 2.4, "lesser_sites_passed": 1}, {"top_eV": 0.61, "neighbours_at_the_top_Å": "O 2.31, O 2.34", "next_site_eV": 0.15, "neighbours_there_Å": "O 2.22, O 2.27, O 2.38", "guest_moves_Å": 2.4, "film's_largest_move_Å": 2.0}, {"top_eV": 0.46, "neighbours_at_the_top_Å": "O 2.30, O 2.50, O 2.86", "next_site_eV": 0.32, "neighbours_there_Å": "O 2.26, O 2.31, O 2.34", "guest_moves_Å": 3.0, "film's_largest_move_Å": 2.0}, {"top_eV": 0.63, "neighbours_at_the_top_Å": "O 2.28, O 2.32", "next_site_eV": 0.28, "neighbours_there_Å": "O 2.34, O 2.38, O 2.61, O 2.64", "guest_moves_Å": 4.4, "film's_largest_move_Å": 0.4, "lesser_sites_passed": 2}], "film's_bonds_changed_at_the_end": "none", "lasting_change_in_the_film_eV": 0.0}}}, "run_times": ["further relaxations at one charge, in r²SCAN at the searches' cutoff, in our DFT code, 2 runs (109 atoms): 3,598 to 4,096 s each on 8 vCPUs (AMD EPYC).", "a stretch of the search for hops, in r²SCAN at the searches' cutoff, in our DFT code, 2 runs (109 atoms): 7,320 to 7,522 s each on 8 vCPUs (AMD EPYC).", "a stretch of the search for hops, in r²SCAN at the searches' cutoff, in our DFT code, 5 runs (109 atoms): 811 to 8,227 s each on 16 vCPUs (Intel Xeon, Intel Xeon 6975P-C).", "single points in r²SCAN, with the search for lower states, in our DFT code, 6 runs (108 to 109 atoms): 292 to 492 s each on 8 vCPUs (AMD EPYC, Intel Xeon).", "single points in r²SCAN, then r²SCAN+rVV10, then PBEsol, with the search for lower states, in our DFT code, 6 runs (109 atoms): 126 to 259 s each on 8 vCPUs (AMD EPYC, AMD EPYC 9755, Intel Xeon).", "single points in HSE06, then DD-PBE0, with the search for lower states, in our DFT code, 4 runs (109 atoms): 17 to 21 s each on one H100.", "single points in HSE06, then DD-PBE0, with the search for lower states, in our DFT code, 2 runs (109 atoms): 256 to 414 s each on 16 vCPUs (AMD EPYC).", "relaxations of the film with the guest taken out, in r²SCAN at the searches' cutoff, in our DFT code, 2 runs (108 atoms): 752 s each on 4 vCPUs (Intel Xeon).", "single point with r²SCAN, then the RPA, in our DFT code, 3 runs (109 atoms): 88 to 89 s each on one H100."]}